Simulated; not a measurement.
{"formula": "CdIn2GeN4", "space_group": "I-42m", "property": "Seebeck coefficient against doping and temperature", "of": {"carriers": "holes"}, "method": {"name": "Boltzmann equation at a constant relaxation time, on r²SCAN's bands with spin–orbit coupling", "program": "The DFT code and BoltzTraP2 26.3.1", "known_error": "In our tests on 18 doped crystals with gaps under 1 eV in r²SCAN, it missed 76 measured coefficients by 24 μV/K in the median, and nine in ten by under 100."}, "notes": ["BoltzTraP2 interpolated the bands from 203 k-points that symmetry leaves distinct, and misses further points near the edges by about 1 meV.", "The undoped values hang on the gap, and the coefficient above all on the assumption that electrons and holes have the same relaxation time. At 300 K they hold only for a perfect crystal, since a real one's defects can outnumber so few carriers. At 300 K the coefficient can be tens of μV/K off, since the sums count no state over 18 kT from the Fermi level.", "Each mass is that of one parabolic band with as many holes and the same conductivity or Seebeck coefficient. Those are of the holes alone, and count the undoped crystal's own among them.", "The values without an axis are for grains of all orientations side by side.", "While one sign of carrier conducts, the coefficient depends on how the relaxation time changes with energy, and not on its length. The second set of values has scattering in proportion to the density of states, which in doped crystals missed measurements by more, nearly always falling short, and sometimes had the wrong sign.", "Doping only moves the Fermi level in the static crystal's bands, which is crude at 10²¹ per cm³. Phonon drag and polarons are left out, and whether the crystal can be so doped or so heated isn't calculated."], "caution": "Some of these results are doubtful; see the notes after them.", "structure": {"cell": {"a": 4.97, "c": 9.271}, "sites": [["Cd", "2a", 0, 0, 0], ["In", "4d", 0, 0.5, 0.25], ["Ge", "2b", 0, 0, 0.5], ["N", "8i", 0.2158, 0.2158, 0.3821]], "relaxed_in": "r²SCAN", "starting_structure": "a calculated one from the Alexandria database"}, "values": {"net_doping_per_cm3": [1e+18, 1e+19, 1e+20, 1e+21], "seebeck_coefficient_microvolt_per_K": {"300 K": [626, 434, 274, 143], "600 K": [66, 563, 387, 202], "900 K": [-173, 64, 412, 234]}, "seebeck_coefficient_with_scattering_by_density_of_states_microvolt_per_K": {"300 K": [424, 232, 71, 38], "600 K": [-384, -348, 187, 92], "900 K": [-173, -252, -315, 102]}, "seebeck_coefficient_by_axis_microvolt_per_K": {"a": {"300 K": [680, 484, 303, 147], "600 K": [101, 575, 396, 205], "900 K": [-166, 93, 417, 235]}, "c": {"300 K": [560, 370, 226, 132], "600 K": [2, 536, 367, 193], "900 K": [-186, 8, 400, 230]}}, "conductivity_over_relaxation_time_1e18_per_ohm_m_s": {"300 K": [0.029, 0.29, 2.6, 21], "600 K": [0.049, 0.19, 1.9, 17], "900 K": [0.66, 0.39, 1.5, 14]}, "conductivity_over_relaxation_time_by_axis_1e18_per_ohm_m_s": {"a": {"300 K": [0.024, 0.24, 2.4, 22], "600 K": [0.047, 0.2, 1.9, 18], "900 K": [0.63, 0.39, 1.6, 15]}, "c": {"300 K": [0.04, 0.38, 2.8, 18], "600 K": [0.051, 0.18, 1.7, 14], "900 K": [0.73, 0.4, 1.3, 12]}}, "undoped_seebeck_coefficient_microvolt_per_K": {"300 K": -608, "600 K": -281, "900 K": -181}, "undoped_seebeck_coefficient_with_scattering_by_density_of_states_microvolt_per_K": {"300 K": -697, "600 K": -285, "900 K": -162}, "undoped_seebeck_coefficient_by_axis_microvolt_per_K": {"a": {"300 K": -622, "600 K": -275, "900 K": -176}, "c": {"300 K": -587, "600 K": -292, "900 K": -190}}, "undoped_conductivity_over_relaxation_time_1e18_per_ohm_m_s": {"300 K": 0.00031, "600 K": 0.099, "900 K": 0.75}, "undoped_conductivity_over_relaxation_time_by_axis_1e18_per_ohm_m_s": {"a": {"300 K": 0.00029, "600 K": 0.093, "900 K": 0.71}, "c": {"300 K": 0.00037, "600 K": 0.11, "900 K": 0.83}}, "undoped_carriers_of_each_sign_per_cm3": {"300 K": 800000000000000.0, "600 K": 3.1e+17, "900 K": 2.9e+18}, "fermi_level_below_the_valence_band_top_eV": {"300 K": [-0.1, -0.04, 0.02, 0.11], "600 K": [-0.3, -0.19, -0.07, 0.06], "900 K": [-0.44, -0.35, -0.18, 0.01]}, "conductivity_mass_in_electron_masses": {"300 K": [0.96, 0.98, 1.1, 1.4], "600 K": [1.5, 1.5, 1.5, 1.7], "900 K": [1.9, 1.9, 1.9, 2.0]}, "seebeck_mass_in_electron_masses": {"300 K": [2.8, 2.9, 3.8, 5.7], "600 K": [4.6, 4.7, 4.7, 4.9], "900 K": [4.4, 4.4, 4.4, 4.3]}, "highest_power_factor_over_relaxation_time_1e10_W_per_m_K2_s": {"300 K": 42, "600 K": 68, "900 K": 76}, "doping_at_that_power_factor_per_cm3": {"300 K": 1e+21, "600 K": 1e+21, "900 K": 1e+21}, "seebeck_coefficient_at_that_power_factor_microvolt_per_K": {"300 K": 143, "600 K": 202, "900 K": 234}, "gap_of_these_bands_eV": 0.45}, "ground_state": {"method": "r²SCAN", "program": "dft", "energy_above_hull_meV_per_atom": 13, "magnetic_order": "none"}, "notes_on_the_results": {"notes": ["The undoped crystal's own electrons and holes change the coefficient by 10 μV/K or more up to 10¹⁹ per cm³ at 600 K and up to 10²⁰ at 900 K, and the second set's often at heavier doping and lower temperature too. Those values, of which some even have their sign reversed, hang on the gap, and on giving electrons and holes the same relaxation time. r²SCAN usually makes a gap too narrow. HSE06 gives these bands a gap of 1.16 eV.", "The bands have a gap of 0.45 eV, against a gap of 0.45 eV without spin–orbit coupling.", "Within 0.3 eV of their top, the valence bands have maxima at Γ (one valley), at a point near k = (0.57, 0, 0) (4 valleys, in one spin–orbit branch, 0.07 eV lower), at a point near k = (0.57, 0, 0) (4 valleys, in one spin–orbit branch, 0.09 eV lower), at Γ (one valley, shared by 2 bands, 0.17 eV lower) and further off at other points. Here k is in the reciprocal axes of the conventional cell. Valleys with a barrier of under 15 meV between them count as one. Where the coupling parts the spins, a valley that is named for a point may lie beside it.", "The highest power factor is sought among the dopings of 10¹⁷ to 10²¹ per cm³ that give the coefficient the carriers' own sign, and leave the Fermi level within 0.5 eV of the gap. At 300, 600 and 900 K it is still rising at one of those limits.", "The remaining notes are on the crystal's structure and ground state.", "In r²SCAN, a gap as narrow as this crystal's is often half the real one, or less."]}, "run_times": {"this_property": ["r²SCAN+SOC single point with band energies, 3 runs (8 atoms, 144 k-points): from 8 s (bands at 39 k-points) to 15 s (bands at 136 k-points) on 16 vCPUs (AMD EPYC), summing to 32 s.", "r²SCAN+SOC single point with band energies (8 atoms, 144 k-points, bands at 8 k-points): 42 s on 4 vCPUs (Intel Xeon).", "BoltzTraP2, band interpolation and Boltzmann transport (8 atoms, 10 bands, 203 irreducible k-points): 17 s on 4 vCPUs (Intel Xeon).", "BoltzTraP2, band interpolation and search for valleys (8 atoms, 10 bands, 203 irreducible k-points): 19 s on 4 vCPUs (Intel Xeon).", "Together these used 14 vCPU-minutes."]}}